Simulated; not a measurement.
{"formula": "Mg30CdZnO32", "space_group": "P4/mmm", "property": "band gap under pressure", "method": {"name": "r²SCAN, from cells of slightly less and more volume with the shape and atoms relaxed, at 0 K", "program": "dft", "known_error": "In our tests of r²SCAN on nine mostly stiff crystals without moments, the gap's dE/d ln V was on average 1.0 eV from the measured one and its dE/dP 7 meV per GPa, though a soft crystal's error per GPa can be many times that."}, "notes": ["The remaining notes are on the crystal's structure and ground state.", "The gap in r²SCAN is typically 20 to 30% too narrow, by our tests."], "values": {"gap_slope_with_pressure_meV_per_GPa": 46.6, "gap_slope_with_log_volume_eV": -7.76, "least_direct_gap_slope_with_log_volume_eV": null, "hydrostatic_bulk_modulus_GPa": 166}, "structure": {"cell": {"a": 8.455, "c": 8.458}, "sites": [["Mg", "1a", 0, 0, 0], ["Mg", "1c", 0.5, 0.5, 0], ["Mg", "2e", 0, 0.5, 0.5], ["Mg", "2f", 0, 0.5, 0], ["Mg", "4j", 0.2502, 0.2502, 0], ["Mg", "4k", 0.2524, 0.2524, 0.5], ["Mg", "8s", 0.2524, 0, 0.2477], ["Mg", "8t", 0.2503, 0.5, 0.2498], ["Cd", "1b", 0, 0, 0.5], ["Zn", "1d", 0.5, 0.5, 0.5], ["O", "2g", 0, 0, 0.2364], ["O", "2h", 0.5, 0.5, 0.2463], ["O", "4i", 0, 0.5, 0.248], ["O", "4l", 0.2519, 0, 0], ["O", "4m", 0.2635, 0, 0.5], ["O", "4n", 0.2503, 0.5, 0], ["O", "4o", 0.2492, 0.5, 0.5], ["O", "8r", 0.2499, 0.2499, 0.2505]], "relaxed_in": "r²SCAN", "starting_structure": "a calculated one from the Materials Project"}, "ground_state": {"method": "r²SCAN", "program": "dft", "energy_above_hull_meV_per_atom": 17, "band_gap_eV": 4.76, "magnetic_order": "none"}, "notes_on_the_results": {"notes": ["With 2% less and more volume (steps of 0.02 in ln V), and the shape and atoms relaxed, the pressure changes by +3.47 and −3.19 GPa, which is a bulk modulus of 166 GPa. Each 1% of volume changes a by 0.33% and c by 0.34%.", "The r²SCAN gap changes by +157 meV when squeezed and by −154 meV when stretched, so dE/d ln V is −7.76 eV and dE/dP is 46.6 meV per GPa.", "The least direct gap is given no slope, since the cell folds the bands of a smaller one."]}, "run_times": {"this_property": ["r²SCAN relaxation in a fixed cell, 5 runs (64 atoms, 5×5×5 k-mesh): from 14 s (1 step) to 68 s (3 steps) on 16 vCPUs, summing to 3.0 min.", "r²SCAN single point with band energies, 3 runs (64 atoms, 3×3×3 k-mesh, bands at 26 k-points): 11 s each on 16 vCPUs (AMD EPYC), summing to 33 s.", "Together these used 57 vCPU-minutes."]}}